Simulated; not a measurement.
{"material": "Fm-3m ZrO₂(110), distorted by relaxation, on Fm-3m Al(110), which rearranged", "what": "A dielectric film's permittivity, and the inverse capacitance of its ideal interface, calculated in r²SCAN+rVV10", "check_against_measurements": "The interface capacitance from this method failed its check against measurements, so it is only an ideal, abrupt interface's and shouldn't be taken for a real device's. On six measured capacitors it did worse than guessing, being about 60 m²/F too low for two of amorphous Al₂O₃, for which sapphire stood in, and from 7 too low to 9 too high for the others. The permittivities were far better than guessing, but also missed the bars that were set beforehand: the static one through a few crystals with soft modes, and the electronic one narrowly.", "cell": {"method": "Both lattices are from r²SCAN+rVV10 in VASP, and the electrode is strained to fit the film. This is the pair's smallest fit, whose faces needn't be those that would grow. The learned potential PET-MAD, with D3's dispersion, relaxed 32 placings and chose the endings and how the two lie. r²SCAN+rVV10 in our DFT code then relaxed the stack to 0.01 eV/Å, within any symmetry that it nearly had, and with the electrode's last 3 Å held where that potential left it. The DFT runs have no spin. It wasn't searched for unstable modes, and nothing tests whether the two would react.", "film": {"bulk_lattice_lengths_A": [5.081, 5.081, 5.081], "atoms": 72, "thickness_between_outer_atoms_A": 21.1, "plane_at_the_interface_before_relaxing": "2 Zr and 4 O"}, "electrode": {"bulk_lattice_lengths_A": [3.978, 3.978, 3.978], "atoms": 21, "thickness_between_outer_atoms_A": 9.0, "plane_at_the_interface_before_relaxing": "3 Al", "strain_in_the_plane": "+4.3% and +4.3%"}, "shortest_distance_across": "1.80 Å, from the electrode's Al to the film's O"}, "warnings": ["Some of these results are doubtful; see the notes after them."], "definitions": "The permittivity is along the film's normal. For a film of thickness t, 1/C per area is t/(ε ε₀) plus this one interface's inverse capacitance, and a capacitor's other interface adds its own. t counts from where the film would begin if all its atoms had the density of its middle, and each Å by which that plane is moved into the film adds 11.29/ε m²/F. A negative value only means that the film acts thinner than t. The added oxide thickness is the same quantity in Å of SiO₂. The electrode's imperfect screening is included. A small part of that, the Fermi level's rise within its bands, was worked out from its levels outside the program. Here t counts from 0.45 Å above the electrode's highest atom. Our DFT code's own output counts t from the input's dielectric_boundary, midway between the two sides, and lacks that small part, so it prints another value.", "with_relaxed_ions": {"method": "r²SCAN+rVV10, on 5×4 k-points with 0.15 eV of Gaussian smearing. A charged sheet over the film draws in 3×10¹² electrons per cm², and the values come from a straight line through the potential's change in the film. The ions relax in its field, at 0 K, with the film free along its normal and in shear but clamped in its plane. Constant forces cancel those that the first relaxation left.", "program": "Our DFT code (PAW, 500 eV)", "known_error": "The permittivity was a median of 4% from measurements at room temperature, on 39 crystals, but four of the five measured above 30 came out 18 to 110% too high. The inverse capacitance failed its check, and in trials on about 40 stacks a thicker film, a tighter relaxation or an electrode's finer k-mesh moved it by up to 0.8 m²/F, but for one that then fell into another structure.", "warnings": ["Some of these results are doubtful; see the notes after them."], "why_null": "The film is too thin or uneven for one permittivity, which varies by 3% in its middle.", "errors_from_the_lines_bend_and_any_leak_alone": {"permittivity": 1.0, "inverse_capacitance_m2_per_F": 0.1}, "static_permittivity": null, "inverse_interface_capacitance_m2_per_F": 0.2, "added_oxide_thickness_A": 0.1, "notes_on_the_results": {"warnings": ["The gate stack's results may be inaccurate because the permittivity varies by 3.4% near the middle of the film. Use a thicker film of one material.", "So high a permittivity rests on a soft mode, and is very sensitive to the lattice and the temperature."]}}, "with_frozen_ions": {"method": "r²SCAN+rVV10, on 5×4 k-points with 0.15 eV of Gaussian smearing. A charged sheet over the film draws in 3×10¹² electrons per cm², and the values come from a straight line through the potential's change in the film. The ions are frozen.", "program": "Our DFT code (PAW, 500 eV)", "known_error": "The permittivity was 5% too high on average, against 36 measured crystals. This inverse capacitance wasn't compared with measurements. A k-mesh twice as fine moved it by up to 0.3 m²/F on ten electrodes. VASP repeated it within 0.5 on five of the six stacks that had a value in both codes.", "errors_from_the_lines_bend_and_any_leak_alone": {"permittivity": 0.008, "inverse_capacitance_m2_per_F": 0.04}, "electronic_permittivity": 5.02, "inverse_interface_capacitance_m2_per_F": -1.2, "added_oxide_thickness_A": -0.4}, "bulk_crystal": {"method": "The dielectric response of the film's bulk crystal in r²SCAN+rVV10, along the film's normal, at 0 K and in a fixed cell", "program": "our DFT code", "known_error": "Against measurements, the electronic value was 5% too high on average (41 crystals). The static one was a median of 5% off (43), but up to 60% too high where a mode is soft, and over three times too high in rutile.", "pressure_at_this_lattice_GPa": -0.4, "static_permittivity": 37.8, "electronic_permittivity": 5.33}, "structure": {"about": "As relaxed above. The first 72 atoms are the film's.", "cell_in_the_plane_A": [[0.0, 5.081], [-7.185, 0.0]], "symbols": "Zr O O Zr O O Zr O O Zr O O Zr O O Zr O O Zr O O Zr O O Zr O O Zr O O Zr O O Zr O O Zr O O Zr O O Zr O O Zr O O Zr O O Zr O O Zr O O Zr O O Zr O O Zr O O Zr O O Zr O O Al Al Al Al Al Al Al Al Al Al Al Al Al Al Al Al Al Al Al Al Al", "positions_A": "-2.49 2.54 36.41; -4.31 3.60 36.51; -4.72 1.17 36.80; -4.45 5.07 35.13; -2.83 1.27 34.77; -2.33 3.80 34.76; -2.62 2.78 32.87; -4.50 4.14 33.18; -4.29 1.69 32.55; -4.35 0.24 31.12; -2.35 1.49 30.92; -2.74 4.02 31.23; -2.52 2.71 29.23; -4.15 3.97 29.05; -4.47 1.44 29.42; -4.27 0.16 27.42; -2.66 1.46 27.58; -2.28 3.99 27.24; -2.43 2.76 25.57; -4.41 4.00 25.76; -4.05 1.47 25.38; -4.18 0.22 23.74; -2.21 1.48 23.55; -2.57 4.02 23.93; -2.35 2.69 21.86; -3.96 3.99 21.72; -4.33 1.45 22.08; -4.08 0.12 20.05; -2.50 1.42 20.23; -2.04 3.93 19.89; -2.31 2.74 18.17; -4.17 3.75 18.64; -3.90 1.31 17.97; -4.06 5.37 16.19; -2.10 1.61 16.10; -2.46 4.19 16.70; -6.28 2.45 36.40; -8.07 3.39 37.16; -0.75 1.12 36.34; -8.00 5.28 34.58; -6.02 1.36 34.55; -6.43 3.87 34.92; -6.12 2.77 32.89; -7.82 4.09 32.71; -8.10 1.59 33.08; -0.75 0.20 31.03; -6.36 1.48 31.21; -5.93 3.98 30.95; -6.09 2.74 29.26; -0.87 3.98 29.43; -0.55 1.45 29.04; -0.67 0.21 27.40; -5.88 1.46 27.23; -6.25 3.99 27.59; -6.02 2.71 25.58; -0.45 4.00 25.39; -0.82 1.46 25.75; -0.60 0.17 23.75; -6.17 1.47 23.92; -5.79 4.01 23.56; -5.94 2.75 21.93; -0.73 4.00 22.11; -0.37 1.46 21.72; -0.50 0.18 20.12; -5.74 1.34 19.86; -6.13 3.90 20.23; -5.80 2.62 18.24; -7.45 3.80 17.93; -0.71 1.31 18.36; -0.65 0.15 16.55; -6.04 1.38 16.48; -5.27 3.74 16.26; -4.71 3.53 6.00; -7.11 2.69 7.21; -7.11 0.15 8.69; -7.10 2.67 9.98; 0.05 0.10 11.31; -7.12 2.59 12.72; -7.01 -0.01 13.84; -7.11 0.14 6.00; -2.32 4.38 7.21; -2.32 1.84 8.69; -2.37 4.37 10.07; -2.37 1.82 11.45; -2.38 4.34 12.99; -2.07 1.86 14.29; -2.32 1.84 6.00; -4.72 0.99 7.21; -4.72 3.53 8.69; -4.74 0.99 10.09; -4.73 3.59 11.60; -4.54 1.08 13.15; -5.85 2.57 15.03"}, "notes_on_the_results": {"warnings": ["In the film's middle, bonds have changed by 0.12 Å rms and the spacing by +2.2%. So it is no longer quite the named crystal.", "The electrode's bonds have changed by 0.25 Å rms since it was joined, so it may no longer have the named structure.", "At the interface, 1 Al of the electrode's atoms lost at least half of their bonds within it."]}, "run_times": ["structure search with the learned potential PET-MAD and D3 (93 atoms): 183 s on 16 vCPUs (Intel Xeon).", "r²SCAN+rVV10 relaxation of the stack in our DFT code (93 atoms): 862 s on 16 vCPUs (AMD EPYC).", "r²SCAN+rVV10 gating of the stack with frozen ions in our DFT code (93 atoms): 313 s on 16 vCPUs (AMD EPYC).", "r²SCAN+rVV10 gating of the stack with relaxed ions in our DFT code (93 atoms): 1,028 s on 32 vCPUs (AMD EPYC).", "r²SCAN+rVV10 dielectric response of the bulk crystal in our DFT code (3 atoms): 14 s on 16 vCPUs (AMD EPYC)."]}